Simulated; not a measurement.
{"material": "amorphous La₀.₇Ti₀.₃O₁.₄₁N₀.₁₆ on GaN", "family": "amorphous insulators on GaN and silicon carbide", "design": {"channel": "GaN", "host": "La", "guest": "Ti", "share": 0.3, "nitrogen": 0.1}, "what": "one cell of amorphous La₀.₇Ti₀.₃O₁.₄₁N₀.₁₆", "formula": "La26Ti11N6O52", "method": "Quenched from the melt with the learned potential PET-MAD, which also gave the vibrations, and relaxed with its cell in r²SCAN (our DFT code). The gap with vibrations is from one snapshot, so its difference from the gap at rest is noisy. A gap is at Γ. It passes over one filled level for every 20 anions, and up to as many empty ones that are spread over fewer than ten atoms. The optical permittivity is from r²SCAN in VASP.", "check_against_measurements": {"summary": "Barriers for holes were compared with 18 photoemission values from three groups, mostly of simple oxides on GaN. A change of insulator within one group's values was 0.63 eV off, against 1.03 eV for predicting no change, but among the metal oxides alone it was hardly better than predicting no change. Barriers for electrons failed the same check (1.6 eV off, no better than no change), and oxynitrides, the interface's own dipole and the other properties are unchecked.", "properties": {"barrier for holes": {"bar": "missed, with an error in a change of 0.63 eV, where 0.5 was allowed and predicting no change gives 1.03", "least_change_taken_as_resolved": "0.65 eV"}}, "failed": {"barrier for electrons": "an error in a change of 1.63 eV, against a bar of 0.50 and 1.60 for predicting no change"}}, "known_limit": "Against 12 measured cases on GaN and SiC, ten of this method's conduction edges were within about 0.8 eV, as often high as low. MgO's was about 3 eV too low, and that of an oxide of Al and Ti 1.5 eV too high. So a change in the barrier for electrons between insulators was no better than predicting none.", "caveats": ["By our own rule, a cell is partly crystallised if its cations' strongest Bragg peak is over half a perfect crystal's. Glassy ones have 0.15 to 0.4 of it, and some lie between.", "The hybrid's gaps of these glasses can miss those of real films by about 2 eV either way. Silica's is 9.9 eV against a measured 8.9 (Afanas'ev and Stesmans, 2000), and MgO's barriers on GaN are 2.3 eV for holes and 0.1 for electrons, against a measured 1.2 and 2.8 (Supardan and colleagues, 2019)."], "quench_ps": 13.8, "partly_crystallised": false, "density_g_cm3": 5.419, "optical_permittivity_zz": 4.306, "gap_ev": {"r2scan": 3.685, "hse06": 4.462, "dielectric_dependent_pbe0": 5.064, "dielectric_dependent_pbe0_with_vibrations": 4.853}, "cations": {"La": {"anions_around": 6.769, "median_bond_angstrom": 2.492}, "Ti": {"anions_around": 4.455, "median_bond_angstrom": 1.864}}, "largest_force_left_ev_angstrom": 0.104, "structure_from_learned_potential": {"lattice_angstrom": [[11.52, 0.0, 0.0], [0.0, 11.52, 0.0], [0.0, 0.0, 11.52]], "sites_fractional": [["O", 0.227, 0.0769, 0.7182], ["La", 0.8848, 0.8287, 0.8556], ["Ti", 0.0276, 0.0229, 0.108], ["O", 0.6244, 0.4044, 0.0804], ["Ti", 0.5909, 0.3301, 0.7575], ["Ti", 0.4234, 0.7127, 0.174], ["O", 0.542, 0.675, 0.7991], ["O", 0.2244, 0.2983, 0.4369], ["La", 0.1687, 0.7642, 0.0549], ["O", 0.6911, 0.8647, 0.4774], ["La", 0.0721, 0.766, 0.3664], ["La", 0.3312, 0.4251, 0.9628], ["La", 0.4525, 0.8143, 0.9189], ["O", 0.3318, 0.5964, 0.1119], ["O", 0.434, 0.2484, 0.0308], ["La", 0.9625, 0.5504, 0.0087], ["O", 0.4971, 0.3625, 0.2701], ["La", 0.2289, 0.877, 0.6716], ["Ti", 0.3903, 0.6729, 0.4223], ["O", 0.2856, 0.5019, 0.7397], ["O", 0.6095, 0.1764, 0.8008], ["O", 0.6879, 0.6618, 0.5972], ["N", 0.4982, 0.314, 0.6305], ["O", 0.4783, 0.0185, 0.946], ["La", 0.4667, 0.5437, 0.6595], ["N", 0.6715, 0.1659, 0.1141], ["Ti", 0.131, 0.2717, 0.0929], ["La", 0.3555, 0.0591, 0.1024], ["La", 0.9237, 0.5153, 0.3115], ["O", 0.1279, 0.9772, 0.9951], ["O", 0.9653, 0.752, 0.0139], ["Ti", 0.7674, 0.727, 0.4589], ["O", 0.991, 0.3688, 0.7258], ["La", 0.0711, 0.1195, 0.8375], ["La", 0.6616, 0.5683, 0.9389], ["O", 0.8813, 0.9766, 0.0548], ["La", 0.4819, 0.9351, 0.4062], ["O", 0.7932, 0.3573, 0.2852], ["N", 0.3662, 0.8474, 0.1142], ["La", 0.5948, 0.8323, 0.6618], ["O", 0.8931, 0.1392, 0.5217], ["O", 0.5289, 0.0447, 0.5689], ["O", 0.2565, 0.3594, 0.1413], ["O", 0.8341, 0.6305, 0.8373], ["Ti", 0.1838, 0.6129, 0.7992], ["La", 0.8401, 0.2827, 0.1042], ["O", 0.1921, 0.2679, 0.9437], ["O", 0.3268, 0.0647, 0.4034], ["N", 0.2434, 0.7546, 0.8432], ["O", 0.7512, 0.9621, 0.7153], ["O", 0.9569, 0.3595, 0.4505], ["La", 0.4185, 0.1063, 0.7543], ["O", 0.0716, 0.9202, 0.2236], ["La", 0.9152, 0.9462, 0.5752], ["La", 0.1381, 0.1064, 0.3843], ["O", 0.0672, 0.6127, 0.6926], ["O", 0.5169, 0.4422, 0.8477], ["O", 0.8672, 0.7546, 0.3224], ["O", 0.86, 0.1657, 0.8222], ["N", 0.7387, 0.3754, 0.7016], ["O", 0.6974, 0.8434, 0.9458], ["O", 0.0761, 0.6273, 0.1946], ["O", 0.6499, 0.939, 0.2428], ["La", 0.1295, 0.4237, 0.5706], ["La", 0.6914, 0.0467, 0.9347], ["O", 0.8363, 0.3995, 0.9354], ["La", 0.8594, 0.5581, 0.6543], ["La", 0.6993, 0.1424, 0.6052], ["La", 0.6277, 0.52, 0.2544], ["N", 0.4093, 0.7757, 0.5382], ["La", 0.2243, 0.5028, 0.27], ["O", 0.0016, 0.1761, 0.034], ["O", 0.5563, 0.6764, 0.0868], ["O", 0.4937, 0.1285, 0.2534], ["Ti", 0.8648, 0.2408, 0.3891], ["O", 0.2807, 0.7124, 0.313], ["O", 0.7021, 0.1666, 0.393], ["Ti", 0.8587, 0.3211, 0.7969], ["O", 0.7942, 0.5868, 0.1303], ["O", 0.0235, 0.3872, 0.1455], ["O", 0.9406, 0.1629, 0.2792], ["O", 0.0944, 0.5586, 0.4289], ["O", 0.5144, 0.6998, 0.3197], ["O", 0.1008, 0.9259, 0.4919], ["La", 0.784, 0.8063, 0.1452], ["O", 0.7519, 0.5723, 0.403], ["O", 0.3743, 0.5203, 0.4665], ["La", 0.4198, 0.2574, 0.4306], ["O", 0.4182, 0.9125, 0.7447], ["O", 0.154, 0.5526, 0.9447], ["Ti", 0.6504, 0.0934, 0.2554], ["O", 0.1693, 0.136, 0.1774], ["O", 0.902, 0.7386, 0.5457], ["Ti", 0.5436, 0.2796, 0.1343], ["O", 0.0214, 0.9361, 0.7427]]}, "structure_after_r2scan": {"lattice_angstrom": [[12.001, 0.616, -0.134], [0.616, 11.241, -0.014], [-0.134, -0.014, 11.513]], "sites_fractional": [["O", 0.215, 0.091, 0.698], ["La", 0.8712, 0.8262, 0.8048], ["Ti", 0.0245, 0.0143, 0.0907], ["O", 0.6498, 0.4069, 0.0832], ["Ti", 0.5678, 0.3335, 0.7638], ["Ti", 0.4042, 0.6975, 0.1625], ["O", 0.5438, 0.6703, 0.789], ["O", 0.2513, 0.298, 0.4365], ["La", 0.1545, 0.7459, 0.0393], ["O", 0.6968, 0.9133, 0.5035], ["La", 0.0952, 0.766, 0.355], ["La", 0.3135, 0.4141, 0.9689], ["La", 0.4962, 0.8225, 0.9411], ["O", 0.3149, 0.5786, 0.1049], ["O", 0.4411, 0.2663, 0.0518], ["La", 0.9491, 0.5438, 0.9835], ["O", 0.5152, 0.3914, 0.2733], ["La", 0.238, 0.8742, 0.6578], ["Ti", 0.4044, 0.6716, 0.4162], ["O", 0.2452, 0.4406, 0.7317], ["O", 0.5821, 0.1747, 0.8053], ["O", 0.6851, 0.6716, 0.5331], ["N", 0.4886, 0.3243, 0.6303], ["O", 0.4768, 0.0286, 0.9591], ["La", 0.4022, 0.5573, 0.6805], ["N", 0.6602, 0.1711, 0.1474], ["Ti", 0.1175, 0.2577, 0.0916], ["La", 0.3498, 0.0876, 0.0952], ["La", 0.9432, 0.5188, 0.2994], ["O", 0.0996, 0.9555, 0.9669], ["O", 0.9591, 0.7513, 0.9786], ["Ti", 0.7881, 0.7756, 0.4706], ["O", 0.9719, 0.3041, 0.7348], ["La", 0.062, 0.1174, 0.8214], ["La", 0.6627, 0.5458, 0.9222], ["O", 0.8716, 0.0082, 0.0771], ["La", 0.5183, 0.943, 0.382], ["O", 0.8061, 0.3765, 0.2983], ["N", 0.3526, 0.8333, 0.0911], ["La", 0.5691, 0.8146, 0.6516], ["O", 0.8162, 0.1898, 0.5391], ["O", 0.4881, 0.037, 0.5766], ["O", 0.2393, 0.3259, 0.1593], ["O", 0.8153, 0.6266, 0.8276], ["Ti", 0.1504, 0.5702, 0.7736], ["La", 0.8345, 0.2713, 0.1169], ["O", 0.2057, 0.2283, 0.9574], ["O", 0.3814, 0.0777, 0.2992], ["N", 0.2398, 0.6886, 0.7523], ["O", 0.6938, 0.9378, 0.7569], ["O", 0.9141, 0.4161, 0.4909], ["La", 0.3981, 0.1068, 0.756], ["O", 0.0634, 0.8833, 0.1868], ["La", 0.9516, 0.0022, 0.5216], ["La", 0.1984, 0.1136, 0.3783], ["O", 0.0256, 0.5513, 0.6849], ["O", 0.4817, 0.4426, 0.8564], ["O", 0.9131, 0.8509, 0.3952], ["O", 0.8263, 0.1438, 0.8339], ["N", 0.7092, 0.3929, 0.7406], ["O", 0.6967, 0.8491, 0.9919], ["O", 0.0683, 0.6303, 0.1915], ["O", 0.679, 0.9371, 0.2566], ["La", 0.1024, 0.3789, 0.5705], ["La", 0.6811, 0.0514, 0.952], ["O", 0.8384, 0.3833, 0.9418], ["La", 0.8247, 0.5455, 0.6403], ["La", 0.6666, 0.1002, 0.6205], ["La", 0.655, 0.5565, 0.2445], ["N", 0.3972, 0.7674, 0.5408], ["La", 0.2433, 0.4835, 0.287], ["O", 0.999, 0.1776, 0.0196], ["O", 0.5369, 0.6515, 0.0807], ["O", 0.6089, 0.135, 0.3972], ["Ti", 0.8757, 0.2701, 0.4254], ["O", 0.2884, 0.6966, 0.3068], ["O", 0.8506, 0.1391, 0.3093], ["Ti", 0.8362, 0.2994, 0.8042], ["O", 0.8009, 0.5925, 0.111], ["O", 0.0079, 0.3782, 0.1411], ["O", 0.0233, 0.2024, 0.449], ["O", 0.1051, 0.5354, 0.4193], ["O", 0.5076, 0.715, 0.3071], ["O", 0.137, 0.9381, 0.4671], ["La", 0.8264, 0.8109, 0.1454], ["O", 0.7977, 0.672, 0.3332], ["O", 0.3916, 0.5181, 0.4622], ["La", 0.4507, 0.2894, 0.4394], ["O", 0.4033, 0.9053, 0.7643], ["O", 0.1398, 0.5486, 0.9342], ["Ti", 0.7085, 0.0908, 0.2832], ["O", 0.1411, 0.1133, 0.1782], ["O", 0.8731, 0.7533, 0.6031], ["Ti", 0.5566, 0.3072, 0.1417], ["O", 0.0061, 0.9523, 0.707]]}, "run_times": ["r²SCAN and HSE06 on the channel's crystal in our DFT code (4 atoms): 11 s on 16 vCPUs (Intel Xeon).", "melt, quench and vibrations of the glass with PET-MAD, 6 runs (95 atoms): 1,873 to 1,937 s each on 4 vCPUs (AMD EPYC).", "r²SCAN relaxation of the glass in our DFT code, 6 runs (95 atoms): 375 to 842 s each on 16 vCPUs (Intel Xeon).", "levels of the glass in our DFT code, once with HSE06 and twice with dielectric-dependent PBE0, 6 runs (95 atoms): 301 to 638 s each on 16 vCPUs (AMD EPYC, Intel Xeon).", "melt and quench of the insulator on the channel with PET-MAD, 10 runs (277 atoms): 719 to 3,154 s each on 16 vCPUs (AMD EPYC, Intel Xeon).", "r²SCAN relaxation of the stack in our DFT code, 10 runs (367 atoms): 475 to 1,443 s each on 16 vCPUs (AMD EPYC, Intel Xeon)."]}